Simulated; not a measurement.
{"formula": "CdP2", "space_group": "I4_122", "property": "point defect", "of": {"defect": "As on P's site"}, "method": {"name": "r²SCAN supercell at one k-point, searched from several starting structures in PBEsol, corrected for its size, and set against HSE06's band edges", "program": "VASP 6.6.1, with our DFT code for the band edges and the permittivity, and pydefect 0.10.1 for the correction"}, "notes": ["Charges from +2 to −2 were calculated, in a supercell of 48 atoms whose images lie 11.0 Å apart. There, at one mean-value k-point, away from Γ, VASP relaxed 16 defect structures with PBEsol, and then, with r²SCAN, the best at each charge that the defect held. A relaxation stops, often at its first step in the second functional, once it is predicted to gain under 4 meV more in the first or 8 meV in the second, and that gain is counted. One that runs out of steps may have up to 50 meV left. The size correction (after Kumagai and Oba) uses a static permittivity of 12.7 to 14.9 by axis.", "An electron that might trap itself beside it wasn't sought. Only the nearest neighbours are listed, so longer bonds may be left out."], "caution": "Some of these results are doubtful; see the notes after them.", "values": {"host_band_gap_eV": 1.37, "stable_charges": [0], "transition_levels": [], "formation_energy_with_fermi_level_at_valence_band_top_eV": {"0": 0.11}, "formation_energy_with_fermi_level_in_mid_gap_eV": 0.11, "growth_for_these_energies": {"favours_the_defect": "most", "chemical_potentials_from_elements_at_0_K_eV": {"As": -0.11, "P": -0.16}, "in_equilibrium_with": ["solid CdAs₂ from the Materials Project"]}}, "structure": {"cell": {"a": 7.75, "c": 4.481}, "sites": [["Cd", "4a", 0, 0, 0], ["P", "8f", 0.4234, 0.25, 0.125]], "relaxed_in": "r²SCAN", "starting_structure": "a calculated one from the Alexandria database"}, "ground_state": {"method": "r²SCAN", "program": "our DFT code", "energy_above_hull_meV_per_atom": 20, "magnetic_order": "none"}, "notes_on_the_results": {"notes": ["Aligned by the mean electrostatic potential, HSE06's valence-band top lies 0.26 eV below r²SCAN's, and its conduction-band bottom 0.12 eV above r²SCAN's, whose gap is 0.99 eV with the supercell's settings. Unless it is said below, a deep level stays put while those edges move, so its depth changes by that edge's shift.", "The defect is neutral at every Fermi level, with no level in the gap.", "At a charge of 0, it has 2 P at 2.33 Å and 2 Cd at 2.70 Å, where P had 2 P at 2.21 Å and 2 Cd at 2.63 Å.", "With the Fermi level at the valence-band top, the formation energy is 1.20 eV at a charge of +2. By these runs that charge is never stable, and in a larger cell the defect may not keep it.", "The remaining notes are on the crystal's structure and ground state.", "The crystal lies 20 meV per atom above another structure of this formula, one from the Materials Project in space group P4_12_12.", "At its size, the gap in r²SCAN is typically 20 to 40% too narrow, by our tests, and can be under half the real one."], "on_the_method": {"known_error": "This sort of defect wasn't checked systematically, but donors' levels deeper than 0.1 eV were 0.4 eV from measured ones on average, and anion vacancies' 0.6 eV; formation energies were 0.5 eV off for Schottky and Frenkel pairs, nearly all in halides, and a like calculation of neutral oxygen vacancies was 0.8 eV off."}}, "run_times": {"this_property": ["Our DFT code, r²SCAN single point (6 atoms, 81 k-points): 5 s on 4 vCPUs (AMD EPYC).", "Our DFT code, HSE06 single point with band energies (6 atoms, 6×6×6 k-mesh, bands at 1 k-point): 45 s on 16 vCPUs (AMD EPYC).", "Our DFT code, r²SCAN single point with band energies (6 atoms, 192 k-points, bands at 4 k-points): 8 s on 4 vCPUs (AMD EPYC).", "Our DFT code, r²SCAN DFPT Γ-point phonons, permittivity and Born charges with their ground state (6 atoms, 108 k-points, 9×9×9 k-mesh for the density and further k-points of its own for the field's response): 92 s on 4 vCPUs (AMD EPYC).", "pydefect, finite-size charge corrections, 14 runs: 2 to 3 s each on 4 vCPUs (AMD EPYC), summing to 36 s.", "Its runs, timed or not, include those on the perfect crystal, and any on an element, but not those behind its hull of competing phases."]}}